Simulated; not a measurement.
{"formula": "La3PtIn3Ge2", "space_group": "P-62m", "property": "optical response and colour of a metal", "method": {"name": "r²SCAN", "program": "dft", "known_error": "In our tests on 21 metals, its reflectance near 633 nm missed the measured one by 4 percentage points in the median, but by 19 to 28 in copper, TiN and AuAl₂, and in an earlier test by 38 in VN."}, "notes": ["The spectrum is that of independent particles, without local fields or spin–orbit coupling. The free electrons' damping isn't calculated, but taken as 0.1 eV. The transitions between bands are smeared by 0.1 eV, and their lifetimes, which would smooth peaks and dips, are left out.", "A reflectance is a flat surface's at normal incidence, and the colour is that of its mirror reflection in daylight. They and ε are means over polarisations. The film is free-standing and has that mean ε, and the sunlight is AM1.5G. The sphere is far smaller than the wavelength, and a value for a range is a mean over photon energy. The dip is the lowest clear local minimum from 390 to 750 nm, and its place is only rough.", "r²SCAN misplaces the f levels of La, so the transitions from or to them are unreliable.", "The lowest plasmon is taken as the first energy at which ε₁ rises through zero with an ε₂ under 2, or under 5 if that zero is sharp. The strongest peak of energy loss can lie far higher. Over 8 eV ε₁ often grazes zero, so the plasmon can be many eV wide, and another zero could have counted. Its energy hasn't been tested against measurement."], "structure": {"cell": {"a": 7.587, "c": 4.502}, "sites": [["La", "3f", 0.4079, 0, 0], ["Pt", "1a", 0, 0, 0], ["In", "3g", 0.7634, 0, 0.5], ["Ge", "2d", "1/3", "2/3", 0.5]], "relaxed_in": "r²SCAN", "starting_structure": "a calculated one from the Alexandria database"}, "values": {"unscreened_plasma_energy_of_free_electrons_eV": 2.8, "least_unscreened_plasma_energy_over_polarisations_eV": 2.7, "polarisation_of_plasmon_and_onset": "none, as they are those of the mean ε", "lowest_plasmon_eV": 13.05, "interband_onset_eV": null, "reflectance_percent": {"450 nm": 53, "550 nm": 51, "633 nm": 55, "650 nm": 54}, "permittivity_at_633_nm": {"ε1": 3.7, "ε2": 27}, "dip_in_reflectance": {"wavelength_nm": 530, "reflectance_percent": 50}, "interband_ε2": {"0.5 eV": 26, "0.75 eV": 16, "1 eV": 23, "1.25 eV": 30, "1.5 eV": 28, "2 eV": 26, "3 eV": 18, "5 eV": 7.6}, "colour_CIELAB": {"L*": 77, "a*": 4, "b*": 0, "C*": 4}, "sunlight_absorbed_by_an_opaque_piece_percent": 46, "daylight_through_a_10_nm_film_percent": 22, "width_of_hyperbolic_range_eV": 0.0, "absorption_of_a_small_sphere_in_water_um2_per_um3": {"400 to 700 nm": 12, "700 to 1350 nm": 3.8}, "mean_interband_ε2_from_800_to_2500_nm": 24}, "ground_state": {"method": "r²SCAN", "program": "dft", "energy_above_hull_meV_per_atom": 0, "magnetic_order": "none"}, "notes_on_the_results": {"notes": ["The free electrons' plasma energy is 2.80 eV (2.7 across c and 3.0 along c). The mean ε₁ first rises through zero at 0.60 eV, but with an ε₂ of 24 that is too damped to count as a plasmon. The lowest zero that is sharp, or has little loss, is the plasmon at 13.05 eV.", "Up to 8 eV, the mean ε₂ of the transitions between bands has a local peak of 30 at 1.3 eV. It is already over 1 at 0.3 eV, the lowest energy that is looked at, so no onset is given. A clear window, in which it stays under 1 just above the plasmon, is looked for only where the plasmon lies under 5 eV.", "At 633 nm, by axis, ε is 3.4 + 33i across c and 4.3 + 15i along c. Depending on the polarisation, it reflects 60% across c and 46% along c, a contrast of 14 points.", "The absorption of a small sphere of it in water has no strong, clear peak between 0.5 and 5 eV, but rises to 66 μm² per μm³ by 5 eV. The sphere's plasmon needs ε₁ near −3.5 and a small ε₂.", "From 2.68 eV to 3.61 eV, ε₁ is negative for one polarisation and positive for another, and that is the widest of several such stretches. But to count as hyperbolic it has to be larger in size than ε₂ in both, and no such range is 0.05 eV wide. Within that stretch it comes nearest at 3.29 eV, where ε is −3.5 + 12i across c and 3.6 + 12i along c."]}, "run_times": {"this_property": ["r²SCAN single point with independent-particle optics (9 atoms, 360 k-points, 165 bands, k·p interpolation between the k-points): 2.1 min on 4 vCPUs (AMD EPYC)."]}}